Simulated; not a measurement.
{"formula": "RbNa2MoF6", "space_group": "Pnnm", "property": "a calculation that gave no result", "of": {"calculation": "magnetocrystalline anisotropy", "settings": {"functional": "r2SCAN", "self-consistent": false}}, "method": {"name": "magnetocrystalline anisotropy, for the crystal as relaxed in r²SCAN+U (U = 2.7 eV on Mo)", "program": "dft"}, "notes": ["The remaining notes are on the crystal's structure and ground state.", "The gap in r²SCAN+U may be too narrow, but a U on Mo or W can also open a gap in a crystal that is really a metal.", "r²SCAN+U can choose the wrong magnetic order, or give one to a crystal that really has none."], "caution": "The crystal's structure or ground state is in some doubt; see the notes after the results.", "structure": {"cell": {"a": 5.927, "b": 6.304, "c": 8.422}, "sites": [["Rb", "2a", 0, 0, 0], ["Na", "4f", 0, 0.5, 0.211], ["Mo", "2b", 0, 0, 0.5], ["F", "4g", 0.1873, 0.3654, 0], ["F", "8h", 0.1406, 0.1999, 0.3294]], "relaxed_in": "r²SCAN+U (U = 2.7 eV on Mo)", "starting_structure": "a calculated one from the Alexandria database"}, "ground_state": {"method": "r²SCAN+U", "program": "dft", "energy_above_hull_meV_per_atom": 52, "magnetic_order": "ferromagnetic", "kind_of_order_is_decided_in_this_method": false}, "notes_on_the_results": {"notes": ["The anisotropy is not settled, since second variation couldn't be solved, and self-consistent runs alone aren't made for an order of so low a symmetry. The finest k-mesh has 36 points, with a smearing of 0.05 eV.", "The remaining notes are on the crystal's structure and ground state.", "The crystal's relaxation moved far from the starting structure.", "The crystal's relaxation began in space group P2_1/c with 20 atoms in the primitive cell, and ended within 0.03 Å of the higher symmetry of space group Pnnm.", "The magnetic order is undecided, since the lowest states are too close to rank with confidence."]}, "run_times": {"this_calculation": ["r²SCAN single point with force-theorem magnetic anisotropy, stopped by an error (20 atoms, 36 k-points, spin-polarised): 19 s on 16 vCPUs (AMD EPYC).", "r²SCAN single point (20 atoms, 36 k-points, spin-polarised): 51 s on 4 vCPUs (Intel Xeon).", "pymatgen, Ewald sums of magnetic dipoles: 1 s on 4 vCPUs (AMD EPYC).", "Together these used 8.5 vCPU-minutes."]}}